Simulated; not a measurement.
{"formula": "Sc5HfC4", "space_group": "C2/m", "property": "orbital make-up of the electronic states", "method": {"name": "r²SCAN, with Löwdin's projections of the states", "program": "our DFT code", "known_error": "In our tests on 61 crystals, our DFT code and VASP agreed within 0.05 eV on a centre and 1 point on a share nine times in ten, but another choice of orbitals often changes a share by 10 to 60% of itself, and typically moves a centre by 0.1 eV, or by 0.3 for an early metal's d and 0.7 for a metal's p."}, "notes": ["Our DFT code projects the states on free atoms' orbitals, made orthogonal by Löwdin's method, and our own script averages over energy, so counts and shares are approximate.", "A shell's centre is the mean energy of the middle 80% of its filled states, over all its element's atoms, and its marks are the means around their 10% and 90% points. Its count includes its share of the bonds, so a formally empty shell has one too.", "Energies are from the Fermi level, and states are counted down to −17 eV. A shell may have gaps between its marks, so its centre is a mean and needn't be a level. Weight in a distant band can pull a mark far out, and the centre too.", "Densities of states are of both spins, and are converged to about 5%, except beside narrow peaks and in dips. Those at the Fermi level are averaged over about 0.1 eV, so beside a steep edge they take in its tail.", "The rest of the states lies in shells that aren't named, such as most elements' outer s, or in no orbital, as between the atoms. Most metals' empty p shells aren't projected on, so their neighbours' counts and shares take in part of that weight.", "The d shell of Sc is wide enough to take in part of the neighbours' states, so its weight in the filled states and at the Fermi level can be too high.", "These states are calculated without spin–orbit coupling, which would split Hf 5d.", "The remaining notes are on the crystal's structure and ground state.", "r²SCAN can give a metal moments that are too large, or that the real one lacks, and can choose the wrong order."], "values": {"filled_shells": {"Sc 3d": {"electrons_per_atom": 1.7, "centre_eV": null, "lower_mark_eV": null, "upper_mark_eV": -0.5}, "Hf 5d": {"electrons_per_atom": 2.7, "centre_eV": null, "lower_mark_eV": null, "upper_mark_eV": -1.0}, "C 2p": {"electrons_per_atom": 3.5, "centre_eV": -2.16, "lower_mark_eV": -3.7, "upper_mark_eV": -1.0}}, "states_at_the_fermi_level_per_eV_per_atom": 0.19, "mean_states_per_eV_per_atom_in_ranges_from_the_fermi_level": {"−1.5 to 0 eV": 0.51, "−0.3 to 0 eV": 0.21, "0 to 0.3 eV": 0.26, "0 to 1.5 eV": 0.46}, "shares_at_the_fermi_level_percent": {"Sc 3d": 58, "C 2p": 16, "Hf 5d": 13, "the rest": 14}, "states_at_the_fermi_level_per_eV_per_atom_of_its_element": {"Sc 3d": 0.22, "Hf 5d": 0.25, "C 2p": 0.075}}, "structure": {"cell": {"a": 14.425, "b": 3.318, "c": 6.661, "beta": 102.85}, "sites": [["Sc", "2a", 0, 0, 0], ["Sc", "4i", 0.3327, 0, 0.6442], ["Sc", "4i", 0.3413, 0, 0.1918], ["Hf", "2c", 0, 0, 0.5], ["C", "4i", 0.1667, 0, 0.587], ["C", "4i", 0.4993, 0, 0.752]], "relaxed_in": "r²SCAN", "starting_structure": "a calculated one from the Alexandria database"}, "ground_state": {"method": "r²SCAN", "program": "our DFT code", "energy_above_hull_meV_per_atom": 20, "magnetic_order": "ferromagnetic", "kind_of_order_is_decided_in_this_method": false}, "notes_on_the_results": {"notes": ["Part of Sc 3d lies far down, among the s bands, which pull its lower mark down to −7.0 eV, and can pull its centre too, which comes out at −2.01 eV, so neither is given as a value.", "Part of Hf 5d lies far down, among the s bands, which pull its lower mark down to −9.7 eV, and can pull its centre too, which comes out at −3.31 eV, so neither is given as a value.", "Within 1.5 eV of the Fermi level the density of states, per eV and atom and averaged over about 0.1 eV, is highest (1.10) at the lower end of that range. Within 1.5 eV of the Fermi level it is lowest (0.18) at +0.05 eV."]}, "run_times": {"this_property": ["Our DFT code, r²SCAN single point with density of states (10 atoms, 726 k-points, 4,000-point k-mesh for the density of states, spin-polarised): 2.5 min on 16 vCPUs (AMD EPYC)."]}}